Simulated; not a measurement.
{"formula": "WRu3", "space_group": "I4/mmm", "property": "Mössbauer parameters", "of": {"nucleus": "99Ru"}, "method": {"name": "r²SCAN", "program": "dft", "known_error": "In our tests its isomer shifts missed 11 measured ones by 0.06 mm/s on average, of a range of 1.9."}, "notes": ["The parameters are for atoms at rest. Velocities are for the γ ray of 89.4 keV. The coupling is eQVzz, for the excited level's tabulated quadrupole moment Q of +231 mb (Stone, IAEA, INDC(NDS)-0833, 2021). A site's number counts its element's sites in the structure's order.", "The isomer shift is against Ru metal, from the density at the nucleus by a straight line that is fitted to the measured shifts of 11 sites. Four of those are complex ions, which we calculated in salts of our own choice. We haven't compared this nucleus's calculated couplings with measured ones.", "Spin–orbit coupling is left out, which can move the gradients at and beside W. In our tests it moved some heavy elements' by next to nothing, and Bi's in Bi₂Se₃ by over half."], "caution": "The crystal's structure or ground state is in some doubt; see the notes after the results.", "values": {"sites": {"Ru1": {"isomer_shift_mm_per_s": 0.03, "quadrupole_coupling_mm_per_s": -0.26, "Vzz_1e21_V_per_m2": -3.31, "asymmetry": 0, "Vzz_axis": "along c"}, "Ru2": {"isomer_shift_mm_per_s": 0.03, "quadrupole_coupling_mm_per_s": 0.01, "Vzz_1e21_V_per_m2": 0.112, "asymmetry": 0, "Vzz_axis": "along c"}}, "mean_isomer_shift_mm_per_s": 0.03}, "structure": {"cell": {"a": 3.829, "c": 7.698}, "sites": [["W", "2a", 0, 0, 0], ["Ru", "2b", 0, 0, 0.5], ["Ru", "4d", 0, 0.5, 0.25]], "relaxed_in": "r²SCAN", "starting_structure": "a calculated one from the Open Quantum Materials Database"}, "ground_state": {"method": "r²SCAN", "program": "dft", "energy_above_hull_meV_per_atom": 80, "magnetic_order": "none"}, "notes_on_the_results": {"notes": ["By Löwdin's projections, Ru1's d orbitals hold 7.23 electrons, and dxy + dx²−y² − (dxz + dyz)/2 − dz² is −0.03, with z along the axis of Vzz; Ru2's d orbitals hold 7.24 electrons, and dxy + dx²−y² − (dxz + dyz)/2 − dz² is −0.03, with z along the axis of Vzz. These counts move charge from anions to cations, so they compare only between sites with like neighbours, and to about 0.03 electron. A positive imbalance makes Vzz more positive, but uneven p orbitals, which aren't counted, often outweigh it.", "The remaining notes are on the crystal's structure and ground state.", "The crystal lies 80 meV per atom above another structure of this formula, one from the Materials Project in space group P6_3/mmc."]}, "run_times": {"this_property": ["r²SCAN single point with electric field gradients (4 atoms, 18,000 k-points): 17 s on 16 vCPUs (AMD EPYC).", "r²SCAN single point with electric field gradients (4 atoms, 6,615 k-points): 20 s on 4 vCPUs (AMD EPYC).", "r²SCAN single point (4 atoms, 3,456 k-points): 20 s on 4 vCPUs (AMD EPYC).", "Together these used 7.2 vCPU-minutes."]}}